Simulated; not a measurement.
{"formula": "AgCuO2", "space_group": "P2_1/c", "property": "refractive index and optical absorption", "method": {"name": "r²SCAN by independent particles, moved to HSE06's gap, without excitons, local fields, phonons or spin–orbit coupling", "program": "dft"}, "notes": ["If this gap lies between the filled and the empty d levels of Ag and Cu, HSE06 may overstate it, since in pyrite it sets such levels over 1 eV farther apart than GW does (Zhang and Jiang, 2021, Front. Chem. 9, 747972). The onsets would then be too high, and the index too low.", "The onsets share the error of HSE06's gap. In our one test on a compound with trivalent Cu, Ag or Au, the mixed-valent AgO, HSE06's gap was a few tenths of an eV narrower than the measured one, though it often overstates other metals' gaps between d levels.", "Coordinates of k are in the reciprocal axes of the conventional cell.", "The remaining notes are on the crystal's structure and ground state.", "A real form can lie above another if it is made at high pressure or temperature. DFT can also misrank two forms, as r²SCAN puts rutile above anatase, and hcp Co above bcc.", "r²SCAN binds monovalent Cu in oxides too weakly against divalent Cu and the metal, by about 0.1 eV for each Cu atom in our test against measurement. So it makes Cu₂O unstable against CuO and Cu, though the real one is stable."], "caution": "Some of these results are doubtful; see the notes after them.", "structure": {"cell": {"a": 5.833, "b": 3.278, "c": 5.1, "beta": 108.34}, "sites": [["Ag", "2a", 0, 0, 0], ["Cu", "2d", 0.5, 0, 0.5], ["O", "4e", 0.3172, 0.1624, 0.7207]], "relaxed_in": "r²SCAN", "starting_structure": "a calculated one from the Alexandria database"}, "values": {"refractive_index_at_long_wavelengths": 3.6, "electronic_permittivity": 12.9, "refractive_index_at_589_nm": 3.59, "refractive_index_at_589_nm_by_polarisation": {"at 11° from c": 3.27, "along b": 3.48, "at 29° from a": 4.06}, "birefringence_at_long_wavelengths": 1.052, "birefringence_at_589_nm": 0.795, "abbe_number": null, "onset_of_direct_absorption_at_1_per_μm_eV": 1.37, "onset_above_band_gap_eV": 0.4, "onset_of_direct_absorption_at_10_per_μm_eV": 1.37, "direct_absorption_at_589_nm_per_μm": 35, "efficiency_of_an_ideal_solar_cell_0.5_μm_thick_by_direct_absorption_percent": 21.1}, "ground_state": {"method": "r²SCAN", "program": "dft", "energy_above_hull_meV_per_atom": 25, "magnetic_order": "none"}, "notes_on_the_results": {"notes": ["The shift to HSE06's gap, of 0.94 eV, is probably set by d or f levels. It would then be false for the other transitions, and this spectrum far from the real one.", "Every transition is moved up by 0.94 eV, which makes the least direct gap 1.37 eV, as in HSE06. The band gap in HSE06 is 0.97 eV, and without phonons nothing is absorbed between the two.", "The transition across r²SCAN's least direct gap, at a point near k = (0.28, 0.08, −0.22), is weak: its Kane energy 2|p|²/m is 0.51 eV, as a mean over polarisations. No transition at that point up to 3.0 eV higher has a mean Kane energy of 1 eV. But absorption is strong just above that gap, so the transition across the least direct gap doesn't describe the edge.", "Some polarisation reaches 1 per μm at 1.37 eV, and at 1.45 eV all of them do, a spread of 0.08 eV. The first polarisation lies at 25° from c and the last at 42° from a, 89° apart.", "Up to 8 eV, the mean ε₂, smoothed by 0.1 eV, has peaks of 14 at 1.6 eV, 16 at 2.7 eV and 4.9 at 5.9 eV.", "Light of 589 nm lies above the direct gap, so the index there is the real part of a complex one, which we haven't tested and which can change fast with the wavelength. The mean index doesn't rise from 656 nm to 486, where it is 3.75 and 3.71, so it has no Abbe number.", "Sunlight (AM1.5G) offers 49.9 mA/cm² above the band gap of 0.97 eV, of which a film 500 nm thick on a mirror, with no reflection at its front, absorbs 34.1 by direct transitions. With only the radiative loss of a perfect absorber with that gap, a film's efficiency would be 21.1%. With so indirect a gap a real film also absorbs with a phonon's help, as silicon does, and could be far more efficient. That is as uncertain as the absorption near the edge.", "The shift exceeds the gap that it corrects, so the strength of the absorption near the edge is uncertain.", "In hindsight, the test on AgO probably shows no error of HSE06's.", "The remaining notes are on the crystal's structure and ground state.", "The crystal lies 25 meV per atom above another structure of this formula, in space group P6_3/mmc.", "In r²SCAN, a gap as narrow as this crystal's is often half the real one, or less."], "on_the_method": {"known_error": "In our test on pyrite, in which so large a shift was set by d levels, this method put the edge of absorption over 1 eV too high."}}, "run_times": {"this_property": ["HSE06 single point with band energies (8 atoms, 160 k-points, bands at 8 k-points): 17 s on 16 vCPUs (AMD EPYC).", "HSE06 single point (8 atoms, 160 k-points): 13 s on 16 vCPUs (AMD EPYC).", "r²SCAN single point with independent-particle optics (8 atoms, 616 k-points, 308-point k-mesh for the optics, 72 bands, k·p interpolation between the k-points): 48 s on 4 vCPUs (AMD EPYC).", "r²SCAN single point with independent-particle optics (8 atoms, 616 k-points, 1 k-point for the optics, 10 empty bands): 34 s on 4 vCPUs (AMD EPYC).", "Together these used 13 vCPU-minutes."]}}